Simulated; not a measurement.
{"material": "amorphous Sc₀.₉Nd₀.₁O₁.₂₉N₀.₁₄ on GaN", "family": "amorphous insulators on GaN and silicon carbide", "design": {"channel": "GaN", "host": "Sc", "guest": "Nd", "share": 0.1, "nitrogen": 0.1}, "what": "one cell of amorphous Sc₀.₉Nd₀.₁O₁.₂₉N₀.₁₄", "formula": "Nd4Sc38N6O54", "method": "Quenched from the melt with the learned potential PET-MAD, which also gave the vibrations, and relaxed with its cell in r²SCAN (our DFT code). The gap with vibrations is from one snapshot, so its difference from the gap at rest is noisy. A gap is at Γ. It passes over one filled level for every 20 anions, and up to as many empty ones that are spread over fewer than ten atoms. The optical permittivity is from r²SCAN in VASP.", "check_against_measurements": {"summary": "Barriers for holes were compared with 18 photoemission values from three groups, mostly of simple oxides on GaN. A change of insulator within one group's values was 0.63 eV off, against 1.03 eV for predicting no change, but among the metal oxides alone it was hardly better than predicting no change. Barriers for electrons failed the same check (1.6 eV off, no better than no change), and oxynitrides, the interface's own dipole and the other properties are unchecked.", "properties": {"barrier for holes": {"bar": "missed, with an error in a change of 0.63 eV, where 0.5 was allowed and predicting no change gives 1.03", "least_change_taken_as_resolved": "0.65 eV"}}, "failed": {"barrier for electrons": "an error in a change of 1.63 eV, against a bar of 0.50 and 1.60 for predicting no change"}}, "known_limit": "Against 12 measured cases on GaN and SiC, ten of this method's conduction edges were within about 0.8 eV, as often high as low. MgO's was about 3 eV too low, and that of an oxide of Al and Ti 1.5 eV too high. So a change in the barrier for electrons between insulators was no better than predicting none. Where our DFT code holds a lanthanide's 4f shell in the core, it uses pslibrary's PAW files with an added f projector. That projector was set by agreement with VASP, so a repeat in VASP isn't wholly independent.", "caveats": ["The learned potential treated Nd as La. DFT has Nd with its 4f shell in the core, so the edges leave out any 4f levels.", "By our own rule, a cell is partly crystallised if its cations' strongest Bragg peak is over half a perfect crystal's. Glassy ones have 0.15 to 0.4 of it, and some lie between.", "The hybrid's gaps of these glasses can miss those of real films by about 2 eV either way. Silica's is 9.9 eV against a measured 8.9 (Afanas'ev and Stesmans, 2000), and MgO's barriers on GaN are 2.3 eV for holes and 0.1 for electrons, against a measured 1.2 and 2.8 (Supardan and colleagues, 2019)."], "quench_ps": 14.1, "partly_crystallised": false, "gap_ev": {"r2scan": 3.172, "hse06": 4.132, "dielectric_dependent_pbe0": 4.691, "dielectric_dependent_pbe0_with_vibrations": 4.624}, "cations": {"Nd": {"anions_around": 7.25, "median_bond_angstrom": 2.478}, "Sc": {"anions_around": 5.605, "median_bond_angstrom": 2.11}}, "largest_force_left_ev_angstrom": 0.014, "structure_from_learned_potential": {"lattice_angstrom": [[11.054, 0.0, 0.0], [0.0, 11.054, 0.0], [0.0, 0.0, 11.054]], "sites_fractional": [["O", 0.6824, 0.9631, 0.7844], ["Sc", 0.827, 0.9191, 0.6708], ["Sc", 0.4128, 0.1042, 0.2088], ["O", 0.8802, 0.7765, 0.9407], ["Sc", 0.0428, 0.4423, 0.1831], ["O", 0.6194, 0.423, 0.1623], ["O", 0.3792, 0.2908, 0.9091], ["Sc", 0.5081, 0.3877, 0.7974], ["O", 0.1681, 0.5749, 0.5609], ["O", 0.9094, 0.5478, 0.1222], ["Sc", 0.3126, 0.4441, 0.2835], ["O", 0.1808, 0.3374, 0.3757], ["O", 0.8222, 0.7363, 0.6469], ["O", 0.2864, 0.5361, 0.8122], ["Sc", 0.5123, 0.9029, 0.7187], ["Sc", 0.6361, 0.0856, 0.9526], ["O", 0.4055, 0.4959, 0.4381], ["N", 0.2778, 0.0573, 0.3265], ["Sc", 0.5071, 0.6679, 0.4069], ["O", 0.7986, 0.221, 0.6687], ["O", 0.4363, 0.3174, 0.6413], ["Sc", 0.2538, 0.7145, 0.1593], ["O", 0.155, 0.4161, 0.0423], ["Sc", 0.5512, 0.5842, 0.1169], ["N", 0.1661, 0.3515, 0.6692], ["O", 0.7689, 0.5435, 0.842], ["O", 0.6279, 0.2713, 0.8759], ["O", 0.1655, 0.5582, 0.2726], ["O", 0.5572, 0.1661, 0.0973], ["O", 0.6739, 0.4145, 0.666], ["Sc", 0.0799, 0.4108, 0.5157], ["Sc", 0.5472, 0.4181, 0.526], ["Sc", 0.8287, 0.9877, 0.1461], ["N", 0.1284, 0.8159, 0.2602], ["O", 0.7747, 0.0926, 0.2897], ["O", 0.4886, 0.5458, 0.686], ["O", 0.659, 0.5657, 0.4833], ["Sc", 0.6549, 0.9111, 0.3895], ["O", 0.9234, 0.4774, 0.6034], ["Sc", 0.6898, 0.6075, 0.6735], ["Sc", 0.6351, 0.1513, 0.6009], ["O", 0.2774, 0.0737, 0.0723], ["O", 0.5152, 0.4927, 0.9455], ["O", 0.481, 0.0545, 0.6205], ["O", 0.0273, 0.0493, 0.3273], ["Sc", 0.973, 0.1894, 0.0008], ["Nd", 0.765, 0.284, 0.2104], ["O", 0.1682, 0.7776, 0.9818], ["Sc", 0.1923, 0.6924, 0.8255], ["Sc", 0.3173, 0.9232, 0.9434], ["Sc", 0.9044, 0.5975, 0.9456], ["O", 0.7316, 0.0135, 0.5304], ["Sc", 0.5064, 0.3299, 0.0515], ["Sc", 0.1837, 0.6904, 0.4127], ["N", 0.5164, 0.9688, 0.2935], ["Sc", 0.0261, 0.895, 0.9094], ["O", 0.1798, 0.0998, 0.5892], ["O", 0.2177, 0.8457, 0.5154], ["Sc", 0.3057, 0.4773, 0.6374], ["Sc", 0.7019, 0.8131, 0.9135], ["O", 0.9408, 0.3295, 0.8713], ["N", 0.6131, 0.7043, 0.2592], ["O", 0.8638, 0.4226, 0.3516], ["O", 0.3495, 0.7393, 0.3438], ["Sc", 0.3701, 0.9143, 0.4122], ["Sc", 0.9977, 0.8638, 0.38], ["O", 0.6021, 0.7416, 0.7637], ["O", 0.3669, 0.2975, 0.1758], ["Nd", 0.3218, 0.1561, 0.7401], ["O", 0.1915, 0.9775, 0.8161], ["Sc", 0.8115, 0.3634, 0.5212], ["Sc", 0.1582, 0.1579, 0.416], ["Sc", 0.2499, 0.2546, 0.0313], ["Nd", 0.008, 0.1863, 0.7065], ["Sc", 0.1539, 0.9869, 0.1972], ["Sc", 0.4682, 0.6461, 0.8472], ["O", 0.3602, 0.7878, 0.8065], ["O", 0.5634, 0.7224, 0.9969], ["O", 0.9677, 0.2432, 0.4933], ["Sc", 0.8815, 0.0908, 0.4339], ["Sc", 0.7756, 0.357, 0.8081], ["O", 0.9655, 0.9615, 0.5469], ["O", 0.9895, 0.6952, 0.451], ["Sc", 0.1303, 0.9286, 0.6423], ["O", 0.9398, 0.0006, 0.7906], ["N", 0.6833, 0.9327, 0.0507], ["O", 0.8011, 0.1485, 0.0334], ["O", 0.0649, 0.7831, 0.7323], ["Nd", 0.8115, 0.6269, 0.3171], ["O", 0.53, 0.8237, 0.506], ["O", 0.8302, 0.8603, 0.3085], ["O", 0.6507, 0.2756, 0.464], ["O", 0.9806, 0.2738, 0.1545], ["Sc", 0.5447, 0.8486, 0.1486], ["O", 0.0426, 0.5723, 0.832], ["O", 0.0047, 0.0048, 0.0595], ["Sc", 0.9834, 0.6487, 0.6317], ["Sc", 0.1292, 0.4128, 0.8517], ["O", 0.1364, 0.2143, 0.8955], ["O", 0.3664, 0.8469, 0.1031], ["O", 0.4589, 0.0106, 0.868], ["O", 0.3811, 0.5666, 0.1624]]}, "structure_after_r2scan": {"lattice_angstrom": [[11.147, -0.331, 0.044], [-0.331, 11.174, -0.161], [0.044, -0.161, 10.599]], "sites_fractional": [["O", 0.6802, 0.9499, 0.7884], ["Sc", 0.8221, 0.921, 0.6689], ["Sc", 0.4221, 0.1063, 0.2124], ["O", 0.8751, 0.7992, 0.9656], ["Sc", 0.0319, 0.4409, 0.2036], ["O", 0.6353, 0.4331, 0.1684], ["O", 0.3922, 0.2803, 0.8993], ["Sc", 0.5223, 0.3741, 0.7901], ["O", 0.1587, 0.5885, 0.5732], ["O", 0.9158, 0.5581, 0.1312], ["Sc", 0.3014, 0.4458, 0.269], ["O", 0.1588, 0.3442, 0.3548], ["O", 0.8159, 0.7383, 0.6482], ["O", 0.2793, 0.5462, 0.8199], ["Sc", 0.5103, 0.8866, 0.7105], ["Sc", 0.64, 0.0795, 0.9478], ["O", 0.3954, 0.4852, 0.4399], ["N", 0.2876, 0.0679, 0.3388], ["Sc", 0.4974, 0.6651, 0.407], ["O", 0.7848, 0.2229, 0.6604], ["O", 0.4814, 0.2696, 0.6308], ["Sc", 0.249, 0.7163, 0.1616], ["O", 0.1641, 0.4036, 0.0605], ["Sc", 0.5538, 0.5837, 0.1191], ["N", 0.1673, 0.3596, 0.6592], ["O", 0.7769, 0.5593, 0.8478], ["O", 0.6456, 0.2883, 0.8912], ["O", 0.1653, 0.5669, 0.277], ["O", 0.5739, 0.1724, 0.1063], ["O", 0.6768, 0.4195, 0.6608], ["Sc", 0.0703, 0.4177, 0.5088], ["Sc", 0.5444, 0.4102, 0.5127], ["Sc", 0.8308, 0.9733, 0.1315], ["N", 0.1319, 0.8165, 0.2627], ["O", 0.7832, 0.0801, 0.2815], ["O", 0.4799, 0.52, 0.6822], ["O", 0.6512, 0.5623, 0.4756], ["Sc", 0.6594, 0.8978, 0.3833], ["O", 0.9198, 0.4707, 0.6188], ["Sc", 0.6851, 0.607, 0.671], ["Sc", 0.6174, 0.148, 0.5737], ["O", 0.2864, 0.0771, 0.0706], ["O", 0.5152, 0.4887, 0.9443], ["O", 0.4626, 0.0265, 0.5978], ["O", 0.0389, 0.0473, 0.3288], ["Sc", 0.9767, 0.1892, 0.0027], ["Nd", 0.7563, 0.2679, 0.2085], ["O", 0.1651, 0.7842, 0.9809], ["Sc", 0.1889, 0.7003, 0.8155], ["Sc", 0.3231, 0.9257, 0.9408], ["Sc", 0.9112, 0.6216, 0.9592], ["O", 0.73, 0.0094, 0.5282], ["Sc", 0.5239, 0.3303, 0.0511], ["Sc", 0.1815, 0.7028, 0.4203], ["N", 0.5211, 0.9747, 0.3048], ["Sc", 0.0319, 0.9021, 0.9124], ["O", 0.1665, 0.1078, 0.5967], ["O", 0.2196, 0.8544, 0.5309], ["Sc", 0.2957, 0.4909, 0.632], ["Sc", 0.6955, 0.8055, 0.9144], ["O", 0.9462, 0.3288, 0.8708], ["N", 0.6119, 0.714, 0.2643], ["O", 0.8823, 0.4281, 0.3545], ["O", 0.3487, 0.7461, 0.3532], ["Sc", 0.3799, 0.9292, 0.4338], ["Sc", 0.9922, 0.8578, 0.3738], ["O", 0.5912, 0.7278, 0.7621], ["O", 0.379, 0.3005, 0.175], ["Nd", 0.3282, 0.1431, 0.7337], ["O", 0.1988, 0.9751, 0.8167], ["Sc", 0.8099, 0.3568, 0.5192], ["Sc", 0.1613, 0.1675, 0.4178], ["Sc", 0.2604, 0.2515, 0.0268], ["Nd", 0.0022, 0.1965, 0.7036], ["Sc", 0.1655, 0.9855, 0.1995], ["Sc", 0.4554, 0.6327, 0.8505], ["O", 0.3642, 0.7854, 0.8045], ["O", 0.5489, 0.7197, 0.0001], ["O", 0.9652, 0.2442, 0.491], ["Sc", 0.8861, 0.0853, 0.4285], ["Sc", 0.7875, 0.3734, 0.805], ["O", 0.9579, 0.9558, 0.54], ["O", 0.9802, 0.6919, 0.4494], ["Sc", 0.1157, 0.9372, 0.6455], ["O", 0.9513, 0.0056, 0.7855], ["N", 0.6683, 0.9309, 0.0512], ["O", 0.8068, 0.1318, 0.021], ["O", 0.0524, 0.7858, 0.7388], ["Nd", 0.8033, 0.6196, 0.3138], ["O", 0.5371, 0.8136, 0.5164], ["O", 0.8323, 0.8503, 0.2949], ["O", 0.6542, 0.2749, 0.4372], ["O", 0.9587, 0.2792, 0.1576], ["Sc", 0.5312, 0.8462, 0.153], ["O", 0.044, 0.5744, 0.8456], ["O", 0.0166, 0.0147, 0.0642], ["Sc", 0.9719, 0.6485, 0.6356], ["Sc", 0.1292, 0.4186, 0.8627], ["O", 0.1405, 0.2173, 0.8866], ["O", 0.3579, 0.8597, 0.1109], ["O", 0.4624, 0.0176, 0.8584], ["O", 0.3845, 0.5769, 0.1682]]}, "run_times": ["r²SCAN and HSE06 on the channel's crystal in our DFT code (4 atoms): 11 s on 16 vCPUs (Intel Xeon).", "melt, quench and vibrations of the glass with PET-MAD, 6 runs (102 atoms): 1,463 to 1,666 s each on 4 vCPUs (AMD EPYC, Intel Xeon).", "r²SCAN relaxation of the glass in our DFT code, 6 runs (102 atoms): 196 to 900 s each on 16 vCPUs (AMD EPYC, Intel Xeon).", "levels of the glass in our DFT code, once with HSE06 and twice with dielectric-dependent PBE0, 6 runs (102 atoms): 392 to 574 s each on 16 vCPUs (Intel Xeon).", "melt and quench of the insulator on the channel with PET-MAD, 10 runs (293 atoms): 1,364 to 2,075 s each on 16 vCPUs (AMD EPYC).", "r²SCAN relaxation of the stack in our DFT code, 10 runs (383 atoms): 501 to 1,733 s each on 16 vCPUs (Intel Xeon)."]}